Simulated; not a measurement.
{"step": "the O vacancy + H₂ → 2 H on its cations", "site": "a vacancy of O", "place": "2.1 Å into the amorphous Al₂O₃ from interface 1, monolayer MoS₂ under amorphous Al₂O₃", "stack": "amorphous Al₂O₃ on monolayer MoS₂", "series": ["the reactions of one O vacancy (at O167, a vacancy of O) in a stack of amorphous Al₂O₃ on monolayer MoS₂, by the reagent", "the step the O vacancy + H₂ → 2 H on its cations, at the O vacancy of amorphous Al₂O₃ in a stack of amorphous Al₂O₃ on monolayer MoS₂, by its depth at interface 1, monolayer MoS₂ under amorphous Al₂O₃"], "model": "The clean cell has 210 atoms and is 12.7 × 11.0 Å in the plane. It repeats 6 Å of monolayer MoS₂ and 13 Å of amorphous Al₂O₃, with no vacuum. The periodic stack alternates unstrained monolayer MoS₂ with amorphous Al₂O₃, whose outermost O atoms are 11 Å apart, across van der Waals gaps. The oxide's faces have 2.9 hydroxyl groups per nm². The oxide was melted and quenched alone, between flat walls, on the learned potential NEP89, and then annealed on the learned potential PET-MAD, while a restraint kept the film from polarising along the normal. This one was chosen from 8 that r²SCAN+rVV10 relaxed, by their energies, gaps, built-in fields and odd coordinations. r²SCAN+rVV10 aged it by keeping whichever of 168 local disturbances lowered it, and relaxed its atoms and its period. It is one model of many possible local structures. The disorder of so small a cell leaves a built-in field of about 0.4 V/nm in the film, in HSE06, which shifts its levels with depth.", "method": "Plane-wave PAW DFT in our DFT code, with waves that fade out about a cutoff of 510 eV and end at 561, the one k-point (¼, ¼, ¼) and 0.01 eV of Gaussian smearing. A model of springs sketched routes for this step, with its possible partners and the sides from which they meet. A learned potential followed those, and proposed 3 routes. The meta-GGA r²SCAN took a single point at each one's top, and relaxed the ends of the lowest 2, with all atoms free in a fixed lattice. It ran a climbing-image nudged elastic band of five inner images on 1 of them. That path dipped under an end, so it was run again from the dip. The screened hybrid HSE06 then relaxed that route's ends and band again. The values in the double range-separated hybrid HISS are single points on HSE06's structures. The values in the GGA RPBE are single points on r²SCAN's structures. In this stack r²SCAN has rVV10 and HSE06 has D3(BJ), and the others have no dispersion. The periodic images of each stage's fitted dipole are removed by this study's own model of layered dielectrics. In the model that corrects for periodic images, the sheet has its bulk crystal's permittivities over one layer's spacing, and a further 0.6 Å of vacuum, with smoothed edges, parts it from the insulator on each side. That width was fitted to the far atoms' potentials in 58 charged states of such stacks with glasses, and in five with h-BN. Every functional's start, top and end were solved with a search for lower electronic states. This is one step at one site of one model, and another mechanism can be lower. The energies have no vibrations, tunnelling or temperature.", "known_errors": "Against 10 measured activation energies of H₂'s reaction with dangling bonds and of the H's loss, with zero-point terms, HSE06 was 0.35 eV off on average (16% of their size). That missed our marks, but beat predicting no change between like cases. The others' mean misses were: HISS 0.36 eV (17%), r²SCAN 0.39 eV (18%). At the Si and Ge of a channel, its barriers counted from H₂ in the gas were on average 0.33 eV too low (21%), and its energies to free an H atom 0.48 eV too high (18%). Some of the measured barriers count from H₂ dissolved in the oxide, which could move that first error by 0.1 eV (6%) either way. Those are all in Si, SiGe, SiC or SiO₂, and no other material's, passivant's or step's energy was checked. In 162 cases drawn at random, a wider search from another seed found a top over 0.1 eV lower in r²SCAN for 11, by up to 1.05 eV (65% of its barrier). In 124 cases, VASP's r²SCAN barrier on the same structures differed by 0.01 eV on average (0.9%). A site alone was relaxed once from the clean stack's structure, with no search for lower forms. ", "notes": ["In HSE06 and r²SCAN an atom over 5 Å away moves by over 0.4 Å between the ends, so the energies may include a change in the stack itself.", "The two paths differ in whether Al80–O190, Al52–O163 and Al73–O190 change, so some of the functionals' spread may come from that."], "conventions": "The reaction energy is the end's less the start's. Each is this route's own local minimum, with the reactants or the products side by side, and their lowest form can lie well under it. Atoms keep their numbers in the clean stack, but for added ones and the site's own H, which follow those, and z runs across the layers. Each near atom is given in one periodic image, so a bond may cross the cell's edge. An IAO charge is an atom's charge in our DFT code's intrinsic atomic orbitals.", "bonds_in_HSE06": {"broken": ["Al80–O190", "Al103–O116", "H211–H212"], "formed": ["Al52–H211", "Al58–O141", "Al66–O116", "Al91–H212", "Al103–O177"]}, "barrier_eV": {"HSE06": 0.55, "HISS": 0.64, "r²SCAN": 0.4, "RPBE": 0.6}, "reverse_barrier_eV": {"HSE06": 1.53, "HISS": 1.76, "r²SCAN": 1.39, "RPBE": 1.28}, "reaction_energy_eV": {"HSE06": -0.98, "HISS": -1.12, "r²SCAN": -1.0, "RPBE": -0.68}, "eV over the neutral site alone and H₂ in the gas": {"start": {"HSE06": 0.25, "HISS": 0.39, "r²SCAN": 0.36, "RPBE": 0.71}, "top": {"HSE06": 0.8, "HISS": 1.03, "r²SCAN": 0.75, "RPBE": 1.31}, "end": {"HSE06": -0.73, "HISS": -0.73, "r²SCAN": -0.64, "RPBE": 0.04}}, "agreement_of_the_functionals": {"spread_of_the_barrier": "0.24 eV, or 44% of HSE06's barrier", "all_give_the_reaction_energy_one_sign": true}, "paths": {"HSE06": {"distance_along_it_angstrom": [0.0, 1.13, 2.42, 3.56, 4.64, 5.8, 6.92], "uncorrected_energy_eV": [0.0, 0.06, 0.55, -0.64, -0.79, -0.92, -0.98], "lengths_angstrom": {"Al52–H211": [2.44, 2.3, 1.83, 1.63, 1.59, 1.58, 1.59], "Al58–O141": [2.78, 2.83, 2.81, 2.8, 2.75, 2.49, 2.11], "Al66–O116": [2.53, 2.56, 2.56, 2.53, 2.4, 2.18, 2.15], "Al80–O190": [2.03, 1.95, 1.97, 1.98, 2.09, 2.29, 2.34], "Al88–H212": [4.12, 3.65, 3.04, 2.62, 2.31, 2.11, 1.98], "Al91–H211": [3.27, 3.48, 3.06, 3.33, 3.08, 2.8, 2.52], "Al91–H212": [3.19, 2.79, 2.04, 1.6, 1.63, 1.66, 1.68], "Al103–O116": [2.08, 2.02, 2.04, 2.17, 2.54, 2.87, 2.9], "Al103–O177": [2.85, 2.95, 2.96, 2.91, 2.61, 2.22, 2.12], "H211–H212": [0.76, 0.76, 1.04, 2.13, 2.22, 2.24, 2.2]}}, "r²SCAN": {"distance_along_it_angstrom": [0.0, 0.14, 1.82, 2.9, 3.94, 5.06, 6.14], "uncorrected_energy_eV": [0.0, 0.0, 0.4, -0.73, -0.81, -0.93, -0.99], "lengths_angstrom": {"Al52–O163": [2.15, 2.16, 2.04, 2.12, 2.68, 3.19, 3.34], "Al52–H211": [2.34, 2.35, 1.86, 1.65, 1.6, 1.59, 1.59], "Al58–O141": [2.8, 2.8, 2.77, 2.77, 2.75, 2.47, 2.11], "Al66–O116": [2.59, 2.59, 2.59, 2.56, 2.43, 2.24, 2.17], "Al73–O190": [2.3, 2.31, 2.25, 2.24, 2.1, 2.01, 1.97], "Al88–H212": [3.65, 3.67, 3.05, 2.65, 2.35, 2.18, 1.98], "Al91–H211": [3.46, 3.46, 3.06, 3.35, 3.12, 2.9, 2.52], "Al91–H212": [2.83, 2.86, 2.06, 1.6, 1.62, 1.65, 1.68], "Al103–O116": [2.01, 2.01, 2.03, 2.13, 2.48, 2.83, 2.9], "Al103–O177": [2.97, 2.97, 2.98, 2.94, 2.67, 2.3, 2.14], "H211–H212": [0.76, 0.76, 1.03, 2.11, 2.23, 2.24, 2.21]}}}, "hydrogen's_vibrations_in_r²SCAN": {"moving_atoms_with_all_others_held": ["H211", "H212"], "harmonic_modes_per_cm": {"start": [263, 398, 503, 633, 806, 4045], "top": ["869i", 606, 883, 1115, 1298, 1560], "end": [532, 639, 830, 1198, 1576, 1839], "H₂ in the gas": [4437]}, "zero_point_energy_to_add_eV": {"barrier": {"H": -0.074, "D": -0.052}, "top_over_H₂_in_the_gas": {"H": 0.06, "D": 0.04}, "reverse_barrier": {"H": -0.071, "D": -0.051}, "reaction_energy": {"H": -0.002, "D": -0.001}}}, "rates": {"about": "Estimates as (kT/h) exp(−barrier/kT), with any zero-point term above, and with no entropy or tunnelling. They are for atoms that already lie as at that end, so the supply of a reactant isn't in them. A barrier under 0.15 eV has none, nor has a path with no top between its ends, or an end that is held or that lies over a dip. The isotope ratio is from the harmonic partition functions of the modes above. An error of 0.1 eV is a factor of 18 at 125 °C, and of 6 at 400 °C.", "forward at 125 °C": {"log10_per_second": {"HSE06": 6.9, "HISS": 5.8, "r²SCAN": 8.8, "RPBE": 6.3}, "spread_in_decades": 3.0, "rate_over_that_with_D_for_every_moving_H": 3.0}, "forward at 400 °C": {"log10_per_second": {"HSE06": 9.6, "HISS": 8.9, "r²SCAN": 10.7, "RPBE": 9.2}, "spread_in_decades": 1.8, "rate_over_that_with_D_for_every_moving_H": 2.3}, "reverse at 125 °C": {"log10_per_second": {"HSE06": -5.5, "HISS": -8.5, "r²SCAN": -3.8, "RPBE": -2.4}, "spread_in_decades": 6.1, "rate_over_that_with_D_for_every_moving_H": 2.1}, "reverse at 400 °C": {"log10_per_second": {"HSE06": 2.2, "HISS": 0.5, "r²SCAN": 3.3, "RPBE": 4.1}, "spread_in_decades": 3.6, "rate_over_that_with_D_for_every_moving_H": 1.7}}, "electrons_in_HSE06": {"gap of monolayer MoS₂, eV": 2.12, "start": {"iao_charges": {"H211": 0.07, "H212": -0.05, "Al91": 0.92, "Al52": 0.93, "Al88": 1.32}, "localised orbitals over the valence edge of monolayer MoS₂": [{"eV": 0.6, "spin": "both", "filling": 1.0, "largest_shares": {"Al91": 0.31, "Al52": 0.26, "O127": 0.05, "O159": 0.05}}]}, "top": {"iao_charges": {"H211": -0.18, "H212": 0.0, "Al91": 0.92, "Al52": 1.08, "Al88": 1.33}, "localised orbitals over the valence edge of monolayer MoS₂": [{"eV": 1.43, "spin": "both", "filling": 1.0, "largest_shares": {"H211": 0.24, "Al91": 0.19, "H212": 0.19, "Al52": 0.05}}]}, "end": {"iao_charges": {"H211": -0.22, "H212": -0.27, "Al91": 1.26, "Al52": 1.05, "Al88": 1.31}, "localised orbitals over the valence edge of monolayer MoS₂": [{"eV": -0.81, "spin": "both", "filling": 1.0, "largest_shares": {"H211": 0.13, "O163": 0.13, "H212": 0.06, "Mo32": 0.03}}]}}, "ends_in_HSE06": {"start": [{"atom": "H211", "bonds_angstrom": {"H212": 0.756}}, {"atom": "H212", "bonds_angstrom": {"H211": 0.756}}, {"atom": "Al91", "bonds_angstrom": {"O131": 1.818, "O109": 1.825, "O202": 1.838}, "bond_angles_degrees": [99.0, 104.5, 105.0]}, {"atom": "Al52", "bonds_angstrom": {"O159": 1.814, "O127": 1.845, "O193": 1.874}, "bond_angles_degrees": [88.5, 101.0, 104.5]}, {"atom": "Al88", "bonds_angstrom": {"O140": 1.759, "O127": 1.773, "O124": 1.801, "O134": 1.81}, "bond_angles_degrees": [86.3, 97.2, 102.4, 109.8, 114.8, 141.5]}], "end": [{"atom": "H211", "bonds_angstrom": {"Al52": 1.588}}, {"atom": "H212", "bonds_angstrom": {"Al91": 1.68}}, {"atom": "Al91", "bonds_angstrom": {"H212": 1.68, "O109": 1.761, "O131": 1.781, "O202": 1.808}, "bond_angles_degrees": [95.4, 102.7, 104.2, 104.7, 113.0, 132.5]}, {"atom": "Al52", "bonds_angstrom": {"H211": 1.588, "O127": 1.774, "O159": 1.792, "O193": 1.807}, "bond_angles_degrees": [99.1, 101.3, 101.3, 102.6, 124.1, 124.3]}, {"atom": "Al88", "bonds_angstrom": {"O140": 1.761, "O127": 1.803, "O124": 1.806, "O134": 1.842}, "bond_angles_degrees": [85.8, 98.8, 99.0, 106.8, 110.4, 146.0]}]}, "near_atoms_in_HSE06_angstrom": {"start": {"H212": [0.33, 0.79, -1.08], "H211": [0.83, 1.24, -0.73], "Al52": [-0.82, 1.12, 1.05], "Al91": [0.66, -1.34, 1.27], "O127": [-2.5, 0.67, 0.41], "O163": [1.86, 2.05, 0.76], "O202": [2.41, -0.79, 1.12], "S24": [0.42, -0.81, -2.92], "Al88": [-2.84, -1.01, 0.84], "Al70": [2.4, 0.83, 1.85], "H206": [-1.03, 2.61, -0.78], "O193": [-0.98, 2.77, 0.17], "O109": [0.63, -3.03, 0.59], "O159": [-1.11, 1.61, 2.77], "O124": [-2.22, -2.69, 0.58], "O131": [0.46, -1.73, 3.03], "S27": [-1.17, 1.95, -2.92], "O177": [1.4, 0.7, 3.33], "S39": [2.01, 1.97, -2.92], "Al102": [-0.94, -3.85, 0.92], "O140": [-3.12, -0.75, 2.55], "Al65": [0.17, -0.32, 4.11], "Al63": [-3.89, 1.81, 0.78], "Al103": [-0.06, 3.14, 3.43], "O134": [-4.44, -1.64, 0.27], "Al51": [2.03, -4.26, 0.93], "O190": [1.64, 3.61, 2.98], "Al77": [0.78, -3.43, 3.62], "Al82": [-3.95, -3.34, 0.72], "Al60": [-4.47, -1.75, 3.29], "Al90": [-5.77, -0.53, 0.75], "O116": [-0.66, 4.71, 4.66], "Al80": [3.03, 5.04, 3.36], "Al66": [-0.14, 2.89, 6.34], "O141": [-0.59, -2.67, -8.94], "Al58": [1.18, -3.62, 8.74]}, "top, those over 0.1 Å from the start": {"H212": [0.0, 0.0, 0.0], "H211": [-0.11, 0.73, -0.73], "Al52": [-0.61, 1.41, 0.88], "Al91": [0.74, -1.44, 1.24], "O127": [-2.37, 0.74, 0.43], "O163": [1.36, 1.97, 0.95], "Al70": [2.3, 0.77, 1.89], "H206": [-1.17, 2.78, -0.9], "O193": [-1.04, 2.98, 0.03], "O159": [-1.03, 1.62, 2.67], "O177": [1.43, 0.62, 3.41]}, "end, those over 0.1 Å from the start": {"H212": [-0.86, -0.92, 1.05], "H211": [0.32, 0.6, -0.03], "Al52": [-1.0, 1.17, 0.65], "Al91": [0.69, -1.52, 1.28], "O127": [-2.64, 0.64, 0.24], "O163": [2.23, 2.14, 0.48], "O202": [2.33, -0.79, 1.06], "S24": [0.41, -0.9, -2.82], "Al70": [2.43, 0.9, 1.65], "H206": [-0.24, 3.1, -0.49], "O193": [-1.01, 2.87, 0.03], "O109": [0.57, -3.15, 0.62], "O159": [-1.21, 1.4, 2.42], "O124": [-2.3, -2.78, 0.57], "S27": [-1.17, 1.83, -2.85], "O177": [1.19, 0.87, 2.99], "S39": [2.0, 1.84, -2.83], "Al102": [-1.07, -3.97, 1.03], "Al65": [0.17, -0.26, 4.01], "Al103": [0.03, 2.64, 3.04], "O190": [1.67, 3.43, 2.82], "O116": [-0.67, 4.79, 4.86], "Al80": [3.17, 5.14, 3.38], "Al66": [-0.19, 3.11, 6.1], "O141": [-0.31, -2.71, -9.27], "Al58": [1.03, -3.46, 8.88]}}, "run_times": ["r²SCAN relaxation in our DFT code (210 atoms): 71 s on 16 vCPUs (AMD EPYC).", "r²SCAN single point with a search for lower states in our DFT code, 5 runs (209 to 211 atoms): 210 to 830 s each on 16 vCPUs (AMD EPYC, AMD EPYC 9755, Intel Xeon).", "sketches of the reaction's routes from a model of springs: 6 s on 2 vCPUs (AMD EPYC).", "searches for saddles and their ends with a learned potential, and not DFT (211 atoms): 141 s on one shared H100.", "r²SCAN single point in our DFT code, 3 runs (211 atoms): 35 to 146 s each on 16 vCPUs (AMD EPYC, Intel Xeon).", "r²SCAN relaxation of a reaction's end in our DFT code, 7 runs (209 to 211 atoms): 134 to 885 s each on 16 vCPUs (AMD EPYC, Intel Xeon, Intel Xeon 6975P-C).", "r²SCAN elastic band in our DFT code, 2 runs (211 atoms): 921 to 1,169 s each on 16 vCPUs (AMD EPYC, AMD EPYC 9755).", "HSE06 relaxation in our DFT code (210 atoms): 489 s on 16 vCPUs (AMD EPYC).", "HSE06 single point with a search for lower states in our DFT code (210 atoms): 40 s on one H200.", "HSE06 relaxation of a reaction's end in our DFT code, 2 runs (211 atoms): 881 to 887 s each on 16 vCPUs (Intel Xeon, Intel Xeon 6975P-C).", "HSE06 elastic band in our DFT code (211 atoms): 10,547 s on 16 vCPUs (Intel Xeon).", "HSE06 single point with a search for lower states in our DFT code, 4 runs (209 to 211 atoms): 35 to 36 s each on one H100.", "HSE06 relaxation of a reaction's end in our DFT code (209 atoms): 22 s on one H100.", "HISS single point with a search for lower states in our DFT code, 4 runs (209 to 211 atoms): 55 to 57 s each on one H100.", "HISS single point with a search for lower states in our DFT code (210 atoms): 93 s on one H200.", "RPBE single point with a search for lower states in our DFT code, 5 runs (209 to 211 atoms): 69 to 114 s each on 16 vCPUs (AMD EPYC, AMD EPYC 9755, Intel Xeon, Intel Xeon 6975P-C).", "r²SCAN displacements of hydrogen in our DFT code, 3 runs (211 atoms): 411 to 538 s each on 16 vCPUs (AMD EPYC 9755, Intel Xeon Platinum 8488C)."]}